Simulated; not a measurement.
{"formula": "V5MoRh2", "space_group": "Amm2", "property": "plasma frequency and Fermi velocity", "method": {"name": "r²SCAN", "program": "The DFT code and BoltzTraP2 26.3.1", "known_error": "In our tests on 28 metals, its plasma frequencies missed the measured ones by 13% in the median and were mostly too high, most of all in the magnets Fe and FeSn, at 1.7 and 2.6 times the measured."}, "notes": ["BoltzTraP2 interpolated the bands from 324 irreducible k-points. The sums over the Fermi surface are at 300 K, without spin–orbit coupling. The plasma frequency is Drude's, unscreened. All electrons are taken to have one mean free path λ, which isn't calculated. Correlations that make electrons heavier are left out.", "These are the figures of the magnetic order that is given, and can change much with that order."], "caution": "The crystal's structure or ground state is in some doubt; see the notes after the results.", "values": {"plasma_frequency_eV": 3.7, "rms_fermi_velocity_1e5_m_per_s": 2.67, "resistivity_times_mean_free_path_1e-16_ohm_m2": 12.3, "lowest_plasma_frequency_eV": 3.55, "highest_plasma_frequency_eV": 3.77, "resistivity_times_mean_free_path_along_best_axis_1e-16_ohm_m2": 12.0, "resistivity_times_mean_free_path_along_worst_axis_1e-16_ohm_m2": 13.1, "spin_polarisation_of_current_percent": -30}, "structure": {"cell": {"a": 4.209, "b": 6.051, "c": 8.535}, "sites": [["V", "2a", 0, 0, 0], ["V", "4d", 0, 0.242, 0.2516], ["V", "4e", 0.5, 0.2393, 0.0044], ["Mo", "2b", 0.5, 0, 0.2569], ["Rh", "2a", 0, 0, 0.5116], ["Rh", "2b", 0.5, 0, 0.7484]], "relaxed_in": "r²SCAN", "starting_structure": "a calculated one from the Open Quantum Materials Database"}, "ground_state": {"method": "r²SCAN", "program": "dft", "energy_above_hull_meV_per_atom": 48, "magnetic_order": "ferrimagnetic", "kind_of_order_is_decided_in_this_method": false}, "notes_on_the_results": {"notes": ["The plasma frequency is 3.77 eV along b, 3.77 along c and 3.55 along a, with a root mean square of 3.70.", "The resistivity times λ is 12.0 × 10⁻¹⁶ Ω m² along b, 12.0 along c and 13.1 along a, with a harmonic mean of 12.3.", "The mean plasma frequency is 2.20 eV for the majority spin and 2.98 eV for the minority spin, which add in squares. In these sums the two spins have 0.84 and 0.16 states per eV and atom, with root-mean-square velocities of 1.73 and 5.37 × 10⁵ m/s. With one relaxation time, the current's spin polarisation is 30%, in favour of the minority spin.", "The remaining notes are on the crystal's structure and ground state.", "The magnetic order is undecided, since the lowest states are too close to rank with confidence. DFT often gives a metal weak moments that the real one lacks, so this one's may not be real."]}, "run_times": {"this_property": ["r²SCAN single point with band energies, 3 runs (8 atoms, 768 k-points, spin-polarised): from 27 s (bands at 120 k-points) to 40 s (bands at 324 k-points) on 16 vCPUs (AMD EPYC), summing to 1.8 min.", "BoltzTraP2, band interpolation and Boltzmann transport, 2 runs (8 atoms): 7 s (18 bands, 120 irreducible k-points) and 8 s (20 bands, 324 irreducible k-points) on 4 vCPUs (AMD EPYC).", "Together these used 29 vCPU-minutes."]}}